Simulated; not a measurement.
{"series": "Guests put into the same voids of amorphous TiSi, in which only the guest changes", "guest": "P", "host": "amorphous TiSi", "what": "One extra P atom, put in turn into each cell's roomiest void and the roomiest that lies 4.5 Å or more from that, and the lowest way that was found out of the place in which it comes to rest. That can be the site of a host atom, which it has pushed away. These are single hops, often uphill or with neighbours moving too, and not a path across the film.", "method": "Plane-wave PAW DFT in our DFT code, in neutral cells at the host's own lattice, with a Gaussian smearing of 0.1 eV and no vibrational terms. r²SCAN relaxed the atoms to about 0.025 eV/Å, and ran climbing-image elastic bands to 0.06, at the one k-point (¼, ¼, ¼) and without the program's default test that a top has only one unstable direction. Its energies are single points with a search for lower electronic states, on a shifted 2×2×2 mesh, with a smooth cutoff centred on 510 eV, and are extrapolated to no smearing. PBEsol and RPBE have the same structures, scaled to the host's volume in that functional, with no relaxation or search of their own, so a very low barrier can come out negative. They start from r²SCAN's state, or for a foreign guest from V to Ni afresh, with a moment on it.", "search": "The learned potential PET-MAD-S 1.6 let the guest fall, up to six times, to any lower state that it found within 2 Å or behind a barrier under 0.3 eV. It then pulled it in up to 16 directions until it rested in a well 2 Å or more away, and relaxed up to six of those paths. r²SCAN ran up to four of the lowest. From r²SCAN's start, another learned potential then made bands to up to 32 points around the guest, and r²SCAN ran up to three of the lowest. Where r²SCAN met a lower start, both searches proposed again from there, for up to six rounds in all. r²SCAN's lowest band from the last start that moves the guest 1.8 Å or more is given, with any that ends in a well preferred.", "definitions": "The solution energy is the cell's with the guest, less the host's and that of an atom of the guest's element. Where the host relaxed to a lower state once the guest was taken out, that state is the reference (host_settled_by_eV). The barrier is the path's top over its start, and the top over the element is the sum of those two. Any settling of the glass along the path counts in its top and end. An element's reference is its crystal, relaxed in each functional: black P, which swells by over 30% in RPBE. A rate is (kT/h) exp(−barrier/kT), with that prefactor assumed, for a guest that is already at the start. It ignores the hop back, and so is no rate of diffusion. Neighbours lie within 0.45 Å of the sum of the two covalent radii. Charges and volumes are Bader's, and are null where the program warned of unstable basins at or beside the guest, and for Be, whose charges proved erratic. Moments are Hirshfeld's, and in a host that is otherwise no magnet a small one on the cell alone may be an artefact. atoms_near lists those within 3.6 Å of the guest, by their x, y and z from it in Å. band is at the one k-point, and gives each image's distance of the guest from its start in Å, and its energy in eV. Of the other bands, an unfinished one was usually stopped as too high, so its top is no saddle, and one to no well ends under 0.05 eV below its top. band's_warnings are the program's own codes. estimated_change_at_a_relaxed_volume_eV comes from the pressures and the bulk modulus, and isn't included in any value.", "lab_check": "This missed its check. It rests on three loose measurements of Cu's activation energy, with a mark of 25% on average. The last probably includes the energy of solution, and our mean top over the element is 58% under it. We found no value that we could use for amorphous Ta–N, Ta–Si–N, Ti–Si–N, W–N or a carbide. In 32 scored cases in metallic glasses the same barrier was on average 53% off, and too low in all. So these single hops' barriers and rates shouldn't be taken for those of long-range diffusion. No solution energy was checked.", "known_errors": "Sites differ, so in nitrides and carbides a case's mean solution energy has a standard error of about 0.24 eV (34% of its typical size), and its mean barrier one of 0.23 eV (18%). In other hosts those are 0.16 eV (26%) and 0.18 eV (16%). A missed path leaves a barrier too high, and a missed site leaves a solution energy too high and usually its barrier too low. A settling of the glass that no run exposed counts as binding, and leaves a solution energy too low. The later rounds of the search lowered the first round's top by over 0.1 eV in 161 of 791 voids. In 5% of hops the motion across the top is chiefly the host's, so the barrier of the guest's own step may differ. In 15 cases, a search twice as hard from another seed moved 90 solution energies by a mean of 0.24 eV (31% of their mean size): 22 down and 14 up by over 0.1 eV, and at worst by 2.0. It moved 88 barriers by a mean of 0.29 eV (22% of their mean size): 22 down and 24 up by over 0.1 eV, and at worst by 2.5. It moved those 15 cases' mean barriers by a mean of 0.16 eV (12% of their mean size). Going from the one k-point to the mesh moved 1309 barriers of voids and vacancies by a mean of 0.05 eV (5% of their mean size), and a 3×3×3 mesh then moved 16 voids' barriers by a mean of 0.02 eV (1% of their mean size). VASP's r²SCAN, on the same structures, differed from 23 barriers by a mean of 0.005 eV (0.5% of their mean size). The test of a top's order left 13 voids' barriers unchanged, 12 of them in metallic glasses. Three more, in trial cells of nitrides, gave no comparison, as the repeat found a lower start. No larger cell was tried.", "the_host": {"cells": "3 periodic cells with no surface, chosen from four or five for a low energy and no strong Bragg peak, though so small a cell can be partly ordered or demixed. Learned potentials quenched them from the melt (NEP89, under 1 GPa, at about 2, 10 and 30 K/ps). The learned PET-MAD-S 1.6 annealed each briefly and kept whichever of 450 or more local disturbances, swaps of unlike atoms among them, lowered it, and r²SCAN relaxed it to about zero stress. Such a glass can still settle further, and a deposited film can be more porous, less pure or crystalline.", "atoms_in_a_cell": {"Si": 54, "Ti": 54}, "in_r²SCAN_without_spin": {"density_g_cm3": 4.21, "one_cell's_rough_bulk_modulus_GPa": 140, "states_at_the_Fermi_level_per_eV_and_atom": 0.58, "mean_Bader_charges_e": {"Si": -1.16, "Ti": 1.16}}}, "over_the_voids": {"solution_energy_eV": {"count": 6, "mean": {"r²SCAN": -0.4, "PBEsol": -0.54, "RPBE": -0.29}, "r²SCAN's_range": [-0.97, -0.06], "r²SCAN's_standard_error": 0.14, "methods'_agreement_beyond_0.05_eV": {"on_each_member's_sign": {"agree": 5, "disagree": 0, "too_close_to_tell": 1}, "on_each_pair's_order": {"agree": 13, "disagree": 1, "too_close_to_tell": 1}}}, "barrier_eV": {"count": 6, "mean": {"r²SCAN": 0.8, "PBEsol": 0.83, "RPBE": 0.73}, "r²SCAN's_range": [0.53, 1.03], "r²SCAN's_standard_error": 0.09, "methods'_agreement_beyond_0.05_eV": {"on_each_member's_sign": {"agree": 6, "disagree": 0}, "on_each_pair's_order": {"agree": 12, "disagree": 1, "too_close_to_tell": 2}}}, "top_over_the_element_eV": {"count": 6, "mean": {"r²SCAN": 0.41, "PBEsol": 0.29, "RPBE": 0.44}, "r²SCAN's_range": [0.04, 0.82], "r²SCAN's_standard_error": 0.12, "methods'_agreement_beyond_0.05_eV": {"on_each_member's_sign": {"agree": 5, "disagree": 0, "too_close_to_tell": 1}, "on_each_pair's_order": {"agree": 12, "disagree": 2, "too_close_to_tell": 1}}}}, "voids": [{"cell": 1, "solution_energy_eV": {"r²SCAN": -0.97, "PBEsol": -1.01, "RPBE": -0.8}, "barrier_eV": {"r²SCAN": 1.01, "PBEsol": 1.04, "RPBE": 0.88}, "top_over_the_element_eV": {"r²SCAN": 0.04, "PBEsol": 0.03, "RPBE": 0.08}, "end_over_start_eV": {"r²SCAN": 0.71, "PBEsol": 0.73, "RPBE": 0.64}, "log10_of_the_hop's_rate_per_s": {"100 °C": {"r²SCAN": -0.7, "PBEsol": -1.2, "RPBE": 1.0, "spread": 2.2}, "400 °C": {"r²SCAN": 5.6, "PBEsol": 5.3, "RPBE": 6.5, "spread": 1.2}}, "in_r²SCAN": {"start's_distance_from_the_void_Å": 3.2, "at_the_start": {"neighbours": {"Si": {"count": 2, "shortest_Å": 2.58, "mean_Å": 2.59}, "Ti": {"count": 6, "shortest_Å": 2.48, "mean_Å": 2.52}}, "charge_e": -1.5, "volume_Å³": 18.5, "moment_μB": 0.0, "atoms_near": "Ti -0.30 2.43 0.40; Ti -0.84 -0.21 2.34; Ti -0.97 -2.30 0.21; Ti 1.88 0.58 -1.55; Ti -1.45 0.45 -2.02; Si -2.57 0.07 0.24; Si 2.03 1.32 0.94; Ti 2.10 -1.41 0.61; Si 0.87 -1.87 -1.78; Si 0.64 -2.46 2.32; Si 1.63 -0.40 3.04; Si -2.59 2.39 -0.47; Si -1.36 -2.18 -2.48"}, "host_atoms_displaced_over_1_Å_at_the_start": {"Si": 1, "Ti": 3}, "rise_in_the_cell's_pressure_on_insertion_GPa": 1.49, "estimated_change_at_a_relaxed_volume_eV": {"solution_energy": -0.08, "barrier": -0.04}, "at_the_top": {"neighbours": {"Si": {"count": 1, "shortest_Å": 2.43, "mean_Å": 2.43}, "Ti": {"count": 3, "shortest_Å": 2.32, "mean_Å": 2.4}}, "charge_e": -1.15, "volume_Å³": 20.0, "moment_μB": 0.0, "atoms_near": "Ti 1.75 1.31 -0.78; Ti -1.27 -1.75 1.00; Si -0.84 -1.59 -1.63; Ti 1.97 -0.67 1.37; Si -2.36 0.81 0.88; Si 1.49 1.90 1.73; Ti -0.80 3.02 0.94; Si -2.31 0.05 -2.41; Si 1.76 -2.84 0.16; Ti -1.07 0.68 3.14; Ti 0.35 0.24 -3.40; Si 0.36 -1.62 3.01; Si 0.07 2.57 -2.33; Ti 1.69 -2.17 -2.16"}, "moving_most_across_the_top": "the guest", "at_the_end": {"neighbours": {"Si": {"count": 2, "shortest_Å": 2.3, "mean_Å": 2.36}, "Ti": {"count": 5, "shortest_Å": 2.44, "mean_Å": 2.59}}, "charge_e": -1.48, "volume_Å³": 19.9, "moment_μB": 0.0}, "jump_Å": 2.46, "neighbours_left_behind": 5, "other_atoms_that_moved_over_1_Å": ["Si 1.8", "Si 1.6", "Ti 1.4"], "band": [[0.0, 0.0], [0.1, 0.21], [0.2, 0.39], [0.3, 0.64], [0.4, 0.72], [0.5, 0.73], [0.5, 0.75], [1.2, 1.11], [2.0, 0.95], [2.4, 0.83], [2.5, 0.8]], "other_bands'_tops_eV": ["1.27 (unfinished)", "1.36 (unfinished)", "1.40 (unfinished)", "1.43 (unfinished)", "2.40 (unfinished)"], "moved_with_spin": false, "rise_in_the_cell's_pressure_from_start_to_top_GPa": 0.33}}, {"cell": 1, "took_the_site_of_a_host_atom": "Si", "solution_energy_eV": {"r²SCAN": -0.41, "PBEsol": -0.41, "RPBE": -0.27}, "barrier_eV": {"r²SCAN": 0.59, "PBEsol": 0.71, "RPBE": 0.51}, "top_over_the_element_eV": {"r²SCAN": 0.17, "PBEsol": 0.3, "RPBE": 0.24}, "end_over_start_eV": {"r²SCAN": 0.32, "PBEsol": 0.46, "RPBE": 0.22}, "log10_of_the_hop's_rate_per_s": {"100 °C": {"r²SCAN": 5.0, "PBEsol": 3.3, "RPBE": 6.0, "spread": 2.7}, "400 °C": {"r²SCAN": 8.8, "PBEsol": 7.8, "RPBE": 9.3, "spread": 1.5}}, "in_r²SCAN": {"start's_distance_from_the_void_Å": 2.5, "at_the_start": {"neighbours": {"Si": {"count": 2, "shortest_Å": 2.28, "mean_Å": 2.38}, "Ti": {"count": 5, "shortest_Å": 2.4, "mean_Å": 2.59}}, "charge_e": -1.58, "volume_Å³": 20.0, "moment_μB": 0.0, "atoms_near": "Si 2.12 0.37 0.75; Ti -1.34 -0.09 -1.99; Si -0.13 -0.19 2.46; Ti -2.07 0.65 1.27; Ti 1.58 0.89 -1.84; Ti 1.65 -2.15 0.17; Ti 0.71 2.26 1.38; Si -1.74 -2.12 0.12; Ti -1.42 2.95 -0.47; Si -3.26 1.20 -0.83; Si -0.24 2.46 -2.59; Si -0.68 -2.59 -2.38"}, "host_atoms_displaced_over_1_Å_at_the_start": {"Si": 5, "Ti": 2}, "rise_in_the_cell's_pressure_on_insertion_GPa": 1.42, "estimated_change_at_a_relaxed_volume_eV": {"solution_energy": -0.07, "barrier": -0.08}, "at_the_top": {"neighbours": {"Si": {"count": 2, "shortest_Å": 2.25, "mean_Å": 2.34}, "Ti": {"count": 4, "shortest_Å": 2.37, "mean_Å": 2.56}}, "charge_e": -1.5, "volume_Å³": 20.3, "moment_μB": 0.0, "atoms_near": "Si 1.76 0.94 1.03; Ti -1.34 0.80 -1.78; Si -1.89 -1.39 0.65; Ti 1.86 -1.56 0.61; Ti -1.79 1.38 1.41; Ti 1.59 1.56 -1.54; Si -0.62 -1.67 -2.11; Si -0.03 0.69 2.89; Si 0.84 -1.55 3.01; Si 0.79 -0.06 -3.43"}, "moving_most_across_the_top": "the guest", "at_the_end": {"neighbours": {"Si": {"count": 2, "shortest_Å": 2.3, "mean_Å": 2.3}, "Ti": {"count": 3, "shortest_Å": 2.34, "mean_Å": 2.46}}, "charge_e": -1.56, "volume_Å³": 20.4, "moment_μB": 0.0}, "jump_Å": 1.81, "neighbours_left_behind": 4, "other_atoms_that_moved_over_1_Å": ["Si 2.2", "Si 1.2", "Ti 1.1"], "band": [[0.0, 0.0], [0.2, 0.28], [0.9, 0.6], [1.6, 0.44], [1.7, 0.46], [1.8, 0.57], [1.8, 0.5], [1.7, 0.38], [1.4, 0.2], [1.8, 0.33]], "band's_warnings": ["neb_end_point"], "other_bands'_tops_eV": ["0.87", "1.21 (unfinished)", "1.21 (unfinished)", "1.33 (unfinished)"], "proposed_paths_that_gave_no_band": 1, "moved_with_spin": false, "rise_in_the_cell's_pressure_from_start_to_top_GPa": 0.67}}, {"cell": 2, "solution_energy_eV": {"r²SCAN": -0.06, "PBEsol": -0.22, "RPBE": 0.04}, "barrier_eV": {"r²SCAN": 0.88, "PBEsol": 0.82, "RPBE": 0.81}, "top_over_the_element_eV": {"r²SCAN": 0.82, "PBEsol": 0.61, "RPBE": 0.86}, "end_over_start_eV": {"r²SCAN": -0.72, "PBEsol": -0.74, "RPBE": -0.67}, "log10_of_the_hop's_rate_per_s": {"100 °C": {"r²SCAN": 1.0, "PBEsol": 1.8, "RPBE": 1.9, "spread": 0.9}, "400 °C": {"r²SCAN": 6.5, "PBEsol": 7.0, "RPBE": 7.1, "spread": 0.6}}, "in_r²SCAN": {"start's_distance_from_the_void_Å": 0.8, "at_the_start": {"neighbours": {"Si": {"count": 3, "shortest_Å": 2.2, "mean_Å": 2.3}, "Ti": {"count": 4, "shortest_Å": 2.43, "mean_Å": 2.55}}, "charge_e": -1.8, "volume_Å³": 19.1, "moment_μB": 0.0, "atoms_near": "Si -1.47 -1.62 0.20; Si 2.01 -0.62 0.88; Si -1.08 1.88 -1.05; Ti 0.59 1.95 1.34; Ti -1.30 -0.58 -2.08; Ti -2.23 0.65 1.08; Ti 0.07 -1.48 2.26; Si 1.23 -0.76 -2.38; Si 2.33 2.33 -0.79; Ti 0.56 -3.15 -1.35; Si 2.93 -1.79 -0.94; Ti 1.05 1.85 -2.87"}, "host_atoms_displaced_over_1_Å_at_the_start": {}, "rise_in_the_cell's_pressure_on_insertion_GPa": 1.03, "estimated_change_at_a_relaxed_volume_eV": {"solution_energy": -0.04, "barrier": 0.0}, "at_the_top": {"neighbours": {"Si": {"count": 2, "shortest_Å": 2.21, "mean_Å": 2.26}, "Ti": {"count": 4, "shortest_Å": 2.32, "mean_Å": 2.46}}, "charge_e": -1.78, "volume_Å³": 20.2, "moment_μB": 0.0, "atoms_near": "Si 0.36 -2.18 -0.05; Si -0.39 1.92 -1.23; Ti -1.72 0.96 1.22; Ti -0.55 -0.68 -2.32; Ti 0.80 -1.05 2.12; Ti 1.32 1.96 1.01; Si 2.69 -0.34 0.54; Si 1.95 -0.77 -2.54; Ti -3.04 -1.28 -0.44; Si -0.97 0.01 3.39"}, "moving_most_across_the_top": "the guest", "at_the_end": {"neighbours": {"Si": {"count": 2, "shortest_Å": 2.25, "mean_Å": 2.33}, "Ti": {"count": 6, "shortest_Å": 2.36, "mean_Å": 2.54}}, "charge_e": -1.88, "volume_Å³": 19.8, "moment_μB": 0.0}, "jump_Å": 2.17, "neighbours_left_behind": 3, "other_atoms_that_moved_over_1_Å": ["Si 2.3"], "band": [[0.0, 0.0], [0.1, 0.31], [0.8, 0.88], [1.7, 0.64], [2.1, 0.26], [2.3, 0.29], [2.2, -0.78]], "other_bands'_tops_eV": ["0.88", "0.88", "0.89", "1.03", "1.03 (unfinished)"], "moved_with_spin": false, "rise_in_the_cell's_pressure_from_start_to_top_GPa": -0.02}}, {"cell": 2, "took_the_site_of_a_host_atom": "Si", "solution_energy_eV": {"r²SCAN": -0.21, "PBEsol": -0.29, "RPBE": -0.11}, "barrier_eV": {"r²SCAN": 0.53, "PBEsol": 0.34, "RPBE": 0.47}, "top_over_the_element_eV": {"r²SCAN": 0.32, "PBEsol": 0.06, "RPBE": 0.37}, "end_over_start_eV": {"r²SCAN": 0.22, "PBEsol": 0.25, "RPBE": 0.27}, "log10_of_the_hop's_rate_per_s": {"100 °C": {"r²SCAN": 5.7, "PBEsol": 8.3, "RPBE": 6.5, "spread": 2.6}, "400 °C": {"r²SCAN": 9.2, "PBEsol": 10.6, "RPBE": 9.6, "spread": 1.4}}, "in_r²SCAN": {"start's_distance_from_the_void_Å": 4.8, "at_the_start": {"neighbours": {"Si": {"count": 1, "shortest_Å": 2.2, "mean_Å": 2.2}, "Ti": {"count": 6, "shortest_Å": 2.43, "mean_Å": 2.72}}, "charge_e": -1.6, "volume_Å³": 20.2, "moment_μB": 0.0, "atoms_near": "Si -1.69 0.31 1.37; Ti 0.44 -0.01 -2.39; Ti -0.37 2.39 -0.77; Ti 0.54 -1.45 2.11; Si -1.23 -1.95 -1.31; Si 2.56 -0.56 0.56; Ti 1.35 -2.31 -0.70; Ti 0.23 1.91 2.18; Ti -2.80 0.21 -1.15; Si 1.85 2.76 0.37; Si 2.98 -0.22 -1.69; Si -2.21 -1.89 1.92"}, "host_atoms_displaced_over_1_Å_at_the_start": {"Si": 1}, "rise_in_the_cell's_pressure_on_insertion_GPa": 1.36, "estimated_change_at_a_relaxed_volume_eV": {"solution_energy": -0.07, "barrier": 0.02}, "at_the_top": {"neighbours": {"Si": {"count": 3, "shortest_Å": 2.32, "mean_Å": 2.46}, "Ti": {"count": 4, "shortest_Å": 2.25, "mean_Å": 2.39}}, "charge_e": -1.59, "volume_Å³": 18.2, "moment_μB": 0.0, "atoms_near": "Ti -2.19 0.42 0.31; Si 0.14 -2.31 -0.05; Ti 2.06 -0.32 -1.04; Ti 0.80 2.21 0.59; Si -0.48 -1.03 -2.22; Ti -0.75 1.43 -1.96; Si -0.33 0.18 2.53; Si 2.22 -0.05 1.65; Si 1.70 2.15 -1.78"}, "moving_most_across_the_top": "Ti, 2.2 Å from the guest", "at_the_end": {"neighbours": {"Si": {"count": 2, "shortest_Å": 2.25, "mean_Å": 2.33}, "Ti": {"count": 5, "shortest_Å": 2.31, "mean_Å": 2.58}}, "charge_e": -1.68, "volume_Å³": 19.4, "moment_μB": 0.0}, "jump_Å": 2.1, "neighbours_left_behind": 4, "other_atoms_that_moved_over_1_Å": ["Si 1.4", "Ti 1.2"], "band": [[0.0, 0.0], [0.2, 0.2], [0.5, 0.2], [0.2, 0.17], [0.6, 0.23], [1.0, 0.49], [1.6, 0.42], [1.8, 0.54], [1.9, 0.44], [2.1, 0.26], [2.1, 0.21]], "other_bands'_tops_eV": ["0.54", "0.87", "0.87 (unfinished)", "1.31 (unfinished)", "0.94 (unfinished)"], "moved_with_spin": false, "rise_in_the_cell's_pressure_from_start_to_top_GPa": -0.24}}, {"cell": 3, "solution_energy_eV": {"r²SCAN": -0.61, "PBEsol": -0.87, "RPBE": -0.52}, "barrier_eV": {"r²SCAN": 1.03, "PBEsol": 1.12, "RPBE": 0.95}, "top_over_the_element_eV": {"r²SCAN": 0.42, "PBEsol": 0.25, "RPBE": 0.44}, "end_over_start_eV": {"r²SCAN": 0.78, "PBEsol": 1.01, "RPBE": 0.71}, "log10_of_the_hop's_rate_per_s": {"100 °C": {"r²SCAN": -1.1, "PBEsol": -2.2, "RPBE": 0.0, "spread": 2.2}, "400 °C": {"r²SCAN": 5.4, "PBEsol": 4.8, "RPBE": 6.0, "spread": 1.2}}, "in_r²SCAN": {"start's_distance_from_the_void_Å": 0.3, "at_the_start": {"neighbours": {"Si": {"count": 4, "shortest_Å": 2.34, "mean_Å": 2.43}, "Ti": {"count": 5, "shortest_Å": 2.39, "mean_Å": 2.49}}, "charge_e": -1.81, "volume_Å³": 17.8, "moment_μB": 0.0, "atoms_near": "Si -1.96 1.25 -0.30; Si 0.48 -1.43 -1.81; Ti -0.97 0.15 2.18; Ti 1.01 -2.05 0.85; Si 1.71 0.37 1.76; Ti 2.36 0.12 -0.77; Si 0.52 1.66 -1.83; Ti 0.54 2.40 0.72; Ti -2.16 -1.37 -0.49; Ti -1.65 0.38 -2.88; Si -0.54 -3.42 -0.76"}, "host_atoms_displaced_over_1_Å_at_the_start": {}, "rise_in_the_cell's_pressure_on_insertion_GPa": 0.88, "estimated_change_at_a_relaxed_volume_eV": {"solution_energy": -0.03, "barrier": -0.04}, "at_the_top": {"neighbours": {"Si": {"count": 3, "shortest_Å": 2.25, "mean_Å": 2.37}, "Ti": {"count": 5, "shortest_Å": 2.42, "mean_Å": 2.66}}, "charge_e": -1.64, "volume_Å³": 19.6, "moment_μB": 0.0, "atoms_near": "Si 1.26 -1.75 -0.64; Si 0.70 2.17 -0.61; Ti -2.19 -0.85 0.61; Si -1.63 1.73 0.82; Ti 2.47 0.50 0.28; Ti -1.55 0.98 -1.77; Ti 1.20 -1.48 1.95; Si -0.49 -2.89 0.45; Ti -0.85 -2.01 -2.12; Ti -0.63 0.55 3.04; Si 1.93 0.88 2.77"}, "moving_most_across_the_top": "the guest", "at_the_end": {"neighbours": {"Si": {"count": 2, "shortest_Å": 2.25, "mean_Å": 2.28}, "Ti": {"count": 4, "shortest_Å": 2.43, "mean_Å": 2.53}}, "charge_e": -1.59, "volume_Å³": 19.9, "moment_μB": 0.0, "cell's_moment_μB": 0.7}, "jump_Å": 2.68, "neighbours_left_behind": 6, "other_atoms_that_moved_over_1_Å": [], "band": [[0.0, 0.0], [1.2, 0.99], [1.8, 0.59], [2.0], [2.3, 0.91], [2.6, 0.8], [2.7, 0.75]], "band's_warnings": ["neb_end_point"], "other_bands'_tops_eV": ["1.40", "1.51", "1.70", "1.40 (unfinished)", "1.67 (unfinished)"], "moved_with_spin": false, "rise_in_the_cell's_pressure_from_start_to_top_GPa": 0.45}}, {"cell": 3, "doubts": ["Some of these results are doubtful; see the notes after them."], "solution_energy_eV": {"r²SCAN": -0.11, "PBEsol": -0.42, "RPBE": -0.11}, "barrier_eV": {"r²SCAN": 0.77, "PBEsol": 0.92, "RPBE": 0.76}, "top_over_the_element_eV": {"r²SCAN": 0.66, "PBEsol": 0.5, "RPBE": 0.65}, "end_over_start_eV": {"r²SCAN": 0.12, "PBEsol": 0.25, "RPBE": 0.19}, "log10_of_the_hop's_rate_per_s": {"100 °C": {"r²SCAN": 2.5, "PBEsol": 0.5, "RPBE": 2.7, "spread": 2.2}, "400 °C": {"r²SCAN": 7.4, "PBEsol": 6.3, "RPBE": 7.5, "spread": 1.2}}, "in_r²SCAN": {"start's_distance_from_the_void_Å": 0.7, "at_the_start": {"neighbours": {"Si": {"count": 1, "shortest_Å": 2.22, "mean_Å": 2.22}, "Ti": {"count": 6, "shortest_Å": 2.33, "mean_Å": 2.53}}, "charge_e": -1.71, "volume_Å³": 19.0, "moment_μB": 0.0, "atoms_near": "Si 1.63 -1.39 -0.59; Ti 0.14 2.32 -0.19; Ti -0.46 -0.02 2.37; Ti -0.97 -2.25 0.02; Ti 1.41 0.66 -2.12; Ti -2.51 0.16 -0.91; Ti 2.56 0.48 0.73; Si -0.71 -0.88 -2.46; Si 1.14 1.91 2.25; Si -1.12 1.77 -2.59; Si -2.86 -0.95 1.42; Ti 1.36 -2.44 1.92; Si -2.38 2.57 0.44"}, "host_atoms_displaced_over_1_Å_at_the_start": {}, "rise_in_the_cell's_pressure_on_insertion_GPa": 1.14, "estimated_change_at_a_relaxed_volume_eV": {"solution_energy": -0.05, "barrier": -0.07}, "at_the_top": {"neighbours": {"Si": {"count": 2, "shortest_Å": 2.45, "mean_Å": 2.51}, "Ti": {"count": 4, "shortest_Å": 2.26, "mean_Å": 2.5}}, "charge_e": -1.27, "volume_Å³": 19.6, "moment_μB": 0.0, "atoms_near": "Ti 1.45 -0.26 1.72; Ti -1.18 -0.07 -1.96; Si -0.74 1.08 2.08; Si -0.73 2.42 -0.44; Ti 1.78 1.78 -0.96; Ti 0.76 -2.54 -0.67; Si -1.60 -2.16 -0.48; Si 1.00 -0.88 -2.91; Si 2.83 -1.19 -0.99; Si 0.49 -2.72 1.91"}, "moving_most_across_the_top": "Si, 2.7 Å from the guest", "at_the_end": {"neighbours": {"Si": {"count": 2, "shortest_Å": 2.33, "mean_Å": 2.34}, "Ti": {"count": 5, "shortest_Å": 2.49, "mean_Å": 2.67}}, "charge_e": -1.59, "volume_Å³": 20.8, "moment_μB": 0.0}, "jump_Å": 3.3, "neighbours_left_behind": 4, "other_atoms_that_moved_over_1_Å": ["Si 2.5"], "band": [[0.0, 0.0], [0.4, 0.11], [0.9, 0.29], [1.3, 0.42], [1.7, 0.61], [1.9, 0.55], [1.9], [1.9, 0.23], [2.2, 0.17], [2.9, 0.09], [3.3, -0.06]], "other_bands'_tops_eV": ["0.86", "0.86", "0.94 (unfinished)", "1.11 (unfinished)", "1.21 (unfinished)"], "moved_with_spin": false, "rise_in_the_cell's_pressure_from_start_to_top_GPa": 0.65}, "notes_on_the_results": {"doubts": ["The motion across the top is chiefly that of other atoms, so the barrier of the hopping atom's own step may differ."]}}], "run_times": ["a search for paths on the learned potential PET-MAD-S 1.6 (109 atoms): 3,641 s on 16 vCPUs (Intel Xeon).", "r²SCAN relaxations and elastic bands in our DFT code, for a guest in a void, 13 runs (109 atoms): 47 to 119 s each on one H100.", "searches for saddles and their ends with a learned potential, and not DFT, 6 runs (109 atoms): 66 to 115 s each on one shared H100.", "searches for lower electronic states, and single points in r²SCAN, PBEsol and RPBE, in our DFT code, 7 runs (108 to 109 atoms): 35 to 108 s each on one H100.", "a search for paths on the learned potential PET-MAD-S 1.6 (109 atoms): 2,719 s on 4 vCPUs (AMD EPYC).", "r²SCAN relaxation of an element's crystal in our DFT code (4 atoms): 27 s on 8 vCPUs (AMD EPYC).", "PBEsol relaxation of an element's crystal in our DFT code (4 atoms): 21 s on 8 vCPUs (AMD EPYC).", "RPBE relaxation of an element's crystal in our DFT code (4 atoms): 36 s on 8 vCPUs (AMD EPYC).", "searches for lower electronic states, and single points in r²SCAN, PBEsol and RPBE, in our DFT code, 2 runs (108 atoms): 31 to 33 s each on one H200."]}